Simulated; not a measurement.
{"formula": "Zn2GeSiP4", "space_group": "I-4", "property": "relaxed structure and formation energy", "method": {"name": "r²SCAN", "program": "dft", "known_error": "On compounds other than oxides and halides in our tests, it missed measured formation enthalpies by 0.06 eV per atom and volumes by 1.6% on average. Its competing phases and elements may have used one too. Put on one zero, their energies agreed within 0.13 meV per atom in nine of ten, but about one magnetic run in fifty ended in another state."}, "notes": ["A learned potential took the relaxation's first steps, and DFT finished it. No distortion of lower symmetry was looked for, except any that an order of spins or orbitals brings, so the crystal may be unstable against one.", "The hull is built from a list of measured and predicted phases of these elements, in the same method. Most of those were relaxed by a learned potential and then loosely by DFT, which in a few left the potential's cell as it was.", "A label such as Zn1 counts that element's sites, in the structure's order.", "The formation energy is relative to hcp Zn, diamond Ge, diamond Si and black P (measured enthalpies usually start from red P or else from white P, which lies higher).", "Our list of phases has no other structure of this formula, so none was compared.", "The gap in r²SCAN is typically 20 to 30% too narrow, by our tests."], "structure": {"cell": {"a": 5.413, "c": 10.595}, "sites": [["Zn", "2a", 0, 0, 0], ["Zn", "2c", 0, 0.5, 0.25], ["Ge", "2b", 0, 0, 0.5], ["Si", "2d", 0, 0.5, 0.75], ["P", "8g", 0.2395, 0.2563, 0.6277]], "relaxed_in": "r²SCAN", "before_relaxation": {"source": "a calculated one from the Open Quantum Materials Database", "space_group": "I-4", "cell": {"a": 5.456, "c": 10.676}, "sites": [["Zn", "2a", 0, 0, 0], ["Zn", "2c", 0, 0.5, 0.25], ["Ge", "2b", 0, 0, 0.5], ["Si", "2d", 0, 0.5, 0.75], ["P", "8g", 0.2388, 0.2571, 0.628]]}}, "values": {"formation_energy_eV_per_atom": -0.347, "energy_above_hull_meV_per_atom": 0, "cohesive_energy_eV_per_atom": 3.48, "band_gap_eV": 1.39, "gap_is_direct": false, "least_direct_gap_eV": 1.66, "density_g_per_cm3": 3.8, "volume_Å3_per_atom": 19.4, "magnetic_order": "none", "dimensions_of_bonding": 3, "is_polar": false, "nearest_neighbours_Å": {"Si–P": 2.26, "Ge–P": 2.33, "Zn–P": 2.36}, "neighbours": {"Zn1": "4 P at 2.36 Å [ZnP₄ tetrahedron]", "Zn2": "4 P at 2.36 Å [ZnP₄ tetrahedron, angles 107 to 114°]", "Ge": "4 P at 2.33 Å [GeP₄ tetrahedron]", "Si": "4 P at 2.26 Å [SiP₄ tetrahedron]", "P": "1 Si at 2.26 Å, 1 Ge at 2.33 Å and 2 Zn at 2.36 Å"}, "shortest_distances_of_other_pairs_Å": {"Zn–Zn": 3.79, "Zn–Ge": 3.79, "Zn–Si": 3.79, "Ge–Si": 3.79}, "lowest_mixture_of_other_formulas": [{"formula": "ZnGeP2", "space_group": "I-42d", "share_of_atoms": 0.5, "formation_energy_eV_per_atom": -0.29, "structure_is_from": "the Materials Project"}, {"formula": "ZnSiP2", "space_group": "I-42d", "share_of_atoms": 0.5, "formation_energy_eV_per_atom": -0.404, "structure_is_from": "the Materials Project"}], "energy_above_that_mixture_meV_per_atom": 0}, "notes_on_the_results": {"notes": ["Through its 4 P, each Zn shares corners with 4 Zn (Zn–P–Zn 107°), 4 Ge and 4 Si. Through its 4 P, Ge shares corners with 8 Zn and 4 Si. Through its 4 P, Si shares corners with 8 Zn and 4 Ge.", "The relaxed crystal is itself among the listed phases, one from OQMD.", "No moments survive from a start with parallel spins.", "The band gap is indirect, from Γ to the zone-boundary point k = (0, 0, 1). The least direct gap lies at Γ. Here k is in the reciprocal axes of the conventional cell."]}, "run_times": {"relaxation_and_ground_state": ["The learned potential PET-MAD, first guess at the structure, which DFT may not use (8 atoms): 12 s on 4 vCPUs (AMD EPYC).", "r²SCAN single point, 2 runs (8 atoms): 9 s (75 k-points, spin-polarised) and 10 s (245 k-points) on 4 vCPUs (Intel Xeon).", "r²SCAN relaxation (8 atoms, 75 k-points, 4 steps): 6 s on 16 vCPUs (AMD EPYC).", "r²SCAN single point with band energies, 2 runs (8 atoms, 75 k-points): 6 s (bands at 27 k-points) and 18 s (bands at 81 k-points) on 4 vCPUs (Intel Xeon).", "Together these used 5.3 vCPU-minutes."]}}